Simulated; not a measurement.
{"formula": "Li3AlBi2", "space_group": "Ibam", "property": "lattice thermal conductivity", "of": {"temperature_K": 600}, "method": {"name": "the phonons' Boltzmann equation with three-phonon, four-phonon and isotope scattering, and wave-like tunnelling between branches, on forces from r²SCAN", "program": "The DFT code, phono3py 4.13 and FourPhonon 1.3, with our own scripts for the force constants", "known_error": "In our tests near 300 K, some in PBEsol, crystals that were too anharmonic for this method or had imaginary modes came out at 0.3 to 4 times the measured value."}, "notes": ["The crystal is taken as perfectly ordered, and any mixing of its elements on one kind of site, as in a solid solution, would usually lower the conductivity, and greatly if their masses differ widely.", "Wavevectors q are in the reciprocal axes of the conventional cell. After ≡ comes the shortest equivalent one.", "The vibrations are calculated without spin–orbit coupling, which can shift them with such heavy atoms.", "The remaining notes are on the crystal's structure and ground state.", "Without spin–orbit coupling, the gap in r²SCAN of a compound of Pb, Bi or Po can be far wider than the real one, as it is in PbTe and Bi₂Te₃.", "With spin–orbit coupling a gap in r²SCAN is usually too narrow, so it needn't be nearer the real one than the gap without."], "caution": "Some of these results are doubtful; see the notes after them.", "values": {"conductivity_W_per_m_K": null}, "structure": {"cell": {"a": 6.003, "b": 14.149, "c": 6.576}, "sites": [["Li", "4a", 0, 0, 0.25], ["Li", "8j", 0.2433, 0.1689, 0], ["Al", "4b", 0.5, 0, 0.25], ["Bi", "8j", 0.2384, 0.3754, 0]], "relaxed_in": "r²SCAN", "starting_structure": "a calculated one from the Open Quantum Materials Database"}, "ground_state": {"method": "r²SCAN", "program": "dft", "energy_above_hull_meV_per_atom": 0, "magnetic_order": "none"}, "notes_on_the_results": {"notes": ["The conductivity isn't settled, since in displacements as large as thermal motion's at 600 K the cubic forces are 36.3% of the harmonic ones, and we trust force constants of the lattice at rest only up to 30%. The fitted force constants give no imaginary phonon.", "Its phonons' widths are on average 60.9% of their frequencies, counting none as over 100%, where we trust this perturbation theory only up to 8%. Without four-phonon scattering, whose calculated rates are unsure once they are so high, the mean width would be 25.2%. The solution itself came to 0.18 W/(m K), as a mean over directions. That and the figures below may be far off, and count as no values. In our tests, crystals that were too anharmonic mostly came out at 0.4 to 0.9 times their measured conductivities, but CuI at 4 times. The force constants were fitted to the forces in 118 randomly displaced supercells, without the long-range forces of Born charges, for which the crystal's gap in r²SCAN is too narrow.", "By direction, the solution came to 0.19 W/(m K) along a, 0.18 along b and 0.18 along c.", "The heat capacity is 1.75 MJ/(m³ K). In displacements as large as classical thermal motion's, the cubic forces are 36% of the harmonic ones. The strongest bonds set that figure, which says little of a loosely held atom. Over all the modes, most of which carry little heat, the phonons' widths are on average 60.9% of their frequencies, and would be 25.2% without four-phonon scattering. Four-phonon collisions make 52% of the scattering of those that carry the heat.", "Half of the heat is carried by phonons below 62 cm⁻¹, and nine tenths below 322, in a spectrum that reaches 370 and whose widest gap runs from 118 to 193. Half is carried by free paths of over 0.23 nm, in modes that hold 3.5% of the heat capacity. Half is carried by phonons that are faster than 1.4 km/s, and half by those that live longer than 0.15 ps. These medians follow whichever modes still carry the heat, so more scattering can raise them.", "By frequency, in steps of 50 cm⁻¹ from zero, the shares of the heat are 47, 5, 0, 0, 11, 18 and 15%, with 4% above 350. By branch, counted from the lowest at each wavevector, the first 6 carry 10, 13, 23, 1, 1 and 1%, and the other 30 together 52%.", "These are the 8 modes with the largest shares of the heat on this mesh of 810 wavevectors, each with its number of equivalent wavevectors, its frequency, speed and lifetime, and their joint share: branch 3 at q = (1/9, 1/5, 0), ×4, 22 cm⁻¹, 2.6 km/s, 2.2 ps, 4.2%; branch 3 at q = (0, 1/5, 0), ×2, 14 cm⁻¹, 2.8 km/s, 3.8 ps, 3.6%; branch 3 at q = (2/9, 1/5, 0), ×4, 37 cm⁻¹, 2.3 km/s, 2.3 ps, 2.5%; branch 3 at q = (1/9, 2/5, 0), ×4, 30 cm⁻¹, 2.0 km/s, 2.4 ps, 2.0%; branch 3 at q = (2/9, 0, 0), ×2, 35 cm⁻¹, 2.5 km/s, 2.6 ps, 1.7%; branch 1 at q = (1/9, 0, 0), ×2, 11 cm⁻¹, 1.7 km/s, 3.3 ps, 1.6%; branch 1 at q = (2/9, 0, 0), ×2, 21 cm⁻¹, 1.6 km/s, 5.0 ps, 1.4%; branch 3 at q = (0, 2/5, 0), ×2, 26 cm⁻¹, 2.6 km/s, 1.8 ps, 1.2%. The modes nearest Γ also stand for the longer waves that the mesh misses, so their shares, and those of the lowest frequencies, depend on the mesh. The four-phonon rates are sampled at random, so the lifetime and share of a mode that is scattered mostly that way can be far off.", "It would be 71% higher without four-phonon scattering, 1% higher with one isotope of each element, and the same by relaxation times, which treat every collision as resisting the flow. Tunnelling between modes gives 76% of it, or 0.14 W/(m K), which is left out of the shares of the heat above. In grains of 100 nm, whose walls scatter every phonon, it is 0.18 W/(m K), or 100% as much. That includes 0.14 W/(m K) of tunnelling, which was calculated again with the walls' scattering added to the modes' widths. Of the heat in those grains, tunnelling aside, half is carried below 67 cm⁻¹ and nine tenths below 323, and the lowest three branches carry 45%. With tunnelling, the conductivity within such a grain is 0.19 W/(m K) along a, 0.18 along b and 0.18 along c. Tunnelling isn't calculated again for the mean values without four-phonon scattering and with one isotope of each element, but is held at 0.14 W/(m K).", "By the fitted force constants, the lowest optical mode at Γ is 49 cm⁻¹, moving the atoms mostly along a, with 96% of its kinetic energy on Bi; and the lowest mode of the waves that double the cell, at the zone-boundary point q = (0, 0, 1) ≡ (0, 1, 0), is 22 cm⁻¹, moving the atoms mostly along c, with 92% of its kinetic energy on Bi. Under 40 cm⁻¹ the fit can be off by tens of cm⁻¹, and can hide a weak instability. A mode can be low because its atoms are heavy, so these shares needn't show which atom is held most loosely.", "At 600 K its phonons are strongly damped. Heat then also shifts their frequencies, which is left out, and can change the value by a third or more.", "A separate calculation of its harmonic spectrum, by frozen waves, found no imaginary mode at its own wavevectors.", "The remaining notes are on the crystal's structure and ground state.", "Spin–orbit coupling takes the ground state's density of states at the Fermi level from 0.00 to 0.04 per eV per atom."]}, "run_times": {"this_property": ["Drawing of randomly displaced supercells: 1 s on 4 vCPUs (AMD EPYC).", "r²SCAN single point, 122 runs: from 7 s (48 atoms, 12 k-points) to 45 s (48 atoms, 18 k-points) on 16 vCPUs, summing to 30 min.", "phono3py and FourPhonon, phonon Boltzmann transport with three-phonon scattering and randomly sampled four-phonon processes, after a fit of force constants to given forces (12 atoms, 810 three-phonon q-points): 4.7 min on 16 vCPUs (Intel Xeon).", "Together these used 9.3 vCPU-hours."]}}